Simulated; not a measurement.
{"formula": "Pd4PtCu3", "space_group": "Immm", "property": "Bader charges", "method": {"name": "r²SCAN, with Bader's analysis of the density", "program": "our DFT code", "known_error": "In our tests on over 100 crystals, our DFT code's and VASP's mean charges of an element differed by 0.01 e in the median, and by about 0.3 e at most, in perchlorates, where our DFT code's match a calculation with all the electrons."}, "notes": ["A Bader charge is not an oxidation state: in a salt it's usually smaller, and in an alloy it also counts how the atoms share the space.", "Our own script averages the atoms' charges, and gives any maximum of the density on a bond between two like atoms of a non-metal or metalloid to those atoms.", "Electrons between the atoms, as in an electride, count as an atom's unless the density has a maximum there.", "The values leave out spin–orbit coupling."], "structure": {"cell": {"a": 2.824, "b": 4.386, "c": 17.756}, "sites": [["Pd", "4i", 0, 0, 0.2652], ["Pd", "4j", 0.5, 0, 0.1304], ["Pt", "2a", 0, 0, 0], ["Cu", "2c", 0.5, 0.5, 0], ["Cu", "4j", 0.5, 0, 0.3877]], "relaxed_in": "r²SCAN", "starting_structure": "a calculated one from the Alexandria database"}, "values": {"mean_charges_e": {"Pd": -0.09, "Pt": -0.38, "Cu": 0.25}, "mean_basin_volumes_Å3": {"Pd": 15.0, "Pt": 17.1, "Cu": 10.9}}, "ground_state": {"method": "r²SCAN", "program": "our DFT code", "energy_above_hull_meV_per_atom": 51, "magnetic_order": "none"}, "notes_on_the_results": {"notes": ["The remaining notes are on the crystal's structure and ground state.", "Another structure of this formula, one from Alexandria in space group Pmma, lies 28 meV per atom below the crystal."]}, "run_times": {"this_property": ["Our DFT code, r²SCAN single point with Bader charges (8 atoms, 768 k-points): 55 s on 4 vCPUs (Intel Xeon)."]}}